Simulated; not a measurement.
{"formula": "Ba2Ti6O11N2", "space_group": "Cm", "property": "Bader charges", "method": {"name": "r²SCAN, with Bader's analysis of the density", "program": "our DFT code", "known_error": "In our tests on over 100 crystals, our DFT code's and VASP's mean charges of an element differed by 0.01 e in the median, and by about 0.3 e at most, in perchlorates, where our DFT code's match a calculation with all the electrons."}, "notes": ["Sites are numbered by element in the order of the structure's list, and are given only where an element's atoms differ by 0.05 e or more.", "A Bader charge is not an oxidation state: in a salt it's usually smaller, and in an alloy it also counts how the atoms share the space.", "Our own script averages the atoms' charges, and gives any maximum of the density on a bond between two like atoms of a non-metal or metalloid to those atoms.", "The remaining notes are on the crystal's structure and ground state.", "The gap in r²SCAN is typically 20 to 30% too narrow, by our tests."], "caution": "The crystal's structure or ground state is in some doubt; see the notes after the results.", "values": {"mean_charges_e": {"Ba": 1.64, "Ti": 2.26, "O": -1.26, "N": -1.53}, "charges_of_unlike_sites_e": {"Ti1": 2.27, "Ti2": 2.27, "Ti3": 2.27, "Ti4": 2.32, "Ti5": 2.23, "Ti6": 2.23, "O1": -1.26, "O2": -1.24, "O3": -1.24, "O4": -1.27, "O5": -1.25, "O6": -1.26, "O7": -1.24, "O8": -1.2, "O9": -1.29, "O10": -1.3, "O11": -1.26}, "mean_basin_volumes_Å3": {"Ba": 23.7, "Ti": 7.0, "O": 13.7, "N": 13.4}}, "structure": {"cell": {"a": 15.214, "b": 3.919, "c": 9.119, "beta": 98.45}, "sites": [["Ba", "2a", 0, 0, 0], ["Ba", "2a", 0.0974, 0, 0.5403], ["Ti", "2a", 0.3085, 0, 0.0151], ["Ti", "2a", 0.3785, 0, 0.3369], ["Ti", "2a", 0.4211, 0, 0.6752], ["Ti", "2a", 0.667, 0, 0.8641], ["Ti", "2a", 0.722, 0, 0.2099], ["Ti", "2a", 0.7895, 0, 0.542], ["O", "2a", 0.1873, 0, 0.8837], ["O", "2a", 0.3875, 0, 0.8642], ["O", "2a", 0.4216, 0, 0.1554], ["O", "2a", 0.4787, 0, 0.4783], ["O", "2a", 0.5533, 0, 0.7723], ["O", "2a", 0.6242, 0, 0.0649], ["O", "2a", 0.6819, 0, 0.3907], ["O", "2a", 0.7164, 0, 0.6852], ["O", "2a", 0.7918, 0, 0.0083], ["O", "2a", 0.8513, 0, 0.3455], ["O", "2a", 0.9155, 0, 0.6645], ["N", "2a", 0.2546, 0, 0.197], ["N", "2a", 0.312, 0, 0.5362]], "relaxed_in": "r²SCAN", "starting_structure": "a calculated one from the Alexandria database"}, "ground_state": {"method": "r²SCAN", "program": "our DFT code", "energy_above_hull_meV_per_atom": 16, "magnetic_order": "none"}, "notes_on_the_results": {"notes": ["The remaining notes are on the crystal's structure and ground state.", "Learned potentials relaxed some other structures of this formula and put them higher, and DFT didn't calculate them, so one may still be lower."]}, "run_times": {"this_property": ["Our DFT code, r²SCAN single point with Bader charges (21 atoms, 144 k-points): 20 s on 16 vCPUs (AMD EPYC)."]}}